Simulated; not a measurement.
{"formula": "Cs2CaNiCl6", "space_group": "R-3m", "property": "magnetic ground state among collinear orders", "method": {"name": "r²SCAN+U+rVV10 (U = 2.4 eV on Ni)", "program": "dft", "known_error": "On oxides and halides with a U in our tests, it told rightly whether a magnet has a net moment or is an antiferromagnet in 158 of 184, missed measured ordered moments by 0.3 μB on average, and gave an order to 10 of 11 that really have none. Its competing phases and elements may have used any of our builds. Put on one zero, their energies agreed within 0.13 meV per atom in nine of ten, but about one magnetic run in fifty ended in another state."}, "notes": ["The moments are spins alone, and a site's is that within a sphere whose radius is about 0.4 of its atom's shortest bond.", "A label such as Ni1 counts that element's sites, in the structure's order.", "In our tests on five chlorides and bromides, the gap in r²SCAN with a U was up to 1.5 eV too narrow."], "caution": "Some of these results are doubtful; see the notes after them.", "structure": {"cell": {"a": 7.287, "c": 36.366}, "sites": [["Cs", "6c", 0, 0, 0.1271], ["Cs", "6c", 0, 0, 0.2889], ["Ca", "6c", 0, 0, 0.4115], ["Ni", "3a", 0, 0, 0], ["Ni", "3b", 0, 0, 0.5], ["Cl", "18h", 0.1581, 0.8419, 0.4612], ["Cl", "18h", 0.1561, 0.8439, 0.0384]], "relaxed_in": "r²SCAN+U+rVV10 (U = 2.4 eV on Ni)", "starting_structure": "a calculated one from the Alexandria database"}, "values": {"magnetic_order": "antiferromagnetic", "kind_of_order_is_decided_in_this_method": false, "net_moment_μB_per_formula_unit": 0.0, "site_moments_μB": {"Ni1": [1.7, -1.7], "Ni2": [1.68, -1.68], "Cl1": [0.04, -0.04], "Cl2": [0.04, -0.04]}, "list_of_orders": [{"order": "the ground state's order (spins opposed in 2/3 of the Ni1–Ni1 pairs at 7.29 Å, 2/3 of the Ni2–Ni2 pairs at 7.29 Å and 1/3 of the Ni1–Ni2 pairs at 7.38 Å)", "energy_meV_per_magnetic_atom": -0.4}, {"order": "spins opposed in 2/3 of the Ni1–Ni1 pairs at 7.29 Å, 2/3 of the Ni2–Ni2 pairs at 7.29 Å and half of the Ni1–Ni2 pairs at 7.38 Å", "energy_meV_per_magnetic_atom": -0.4}, {"order": "spins opposed in 2/3 of the Ni1–Ni1 pairs at 7.29 Å, 2/3 of the Ni2–Ni2 pairs at 7.29 Å and 2/3 of the Ni1–Ni2 pairs at 7.38 Å", "energy_meV_per_magnetic_atom": -0.4}, {"order": "parallel spins", "energy_meV_per_magnetic_atom": 0}]}, "ground_state": {"method": "r²SCAN+U+rVV10", "program": "dft", "energy_above_hull_meV_per_atom": 24}, "notes_on_the_results": {"notes": ["By their coarse meshes of k-points, the list's energies can be several meV off.", "The magnetic order is undecided, since the lowest states are too close to rank with confidence. One of them has a net moment of 2.0 μB per formula unit, and the values are for another. Spins are opposed in 2/3 of the Ni1–Ni1 pairs at 7.29 Å and in 2/3 of the Ni2–Ni2 pairs at 7.29 Å. The spins form alternating (012) layers, 6.0 Å apart. With its spins parallel, the net moment is 2.00 μB per formula unit, which counts the spin outside the spheres too. The spins lie 7.3 Å or more apart and hardly couple, so they would be paramagnetic at all but the lowest temperatures.", "This is the lowest state found from eight collinear starts. The list's distances and energies, per Ni, are from rougher runs with fewer k-points, on the structure relaxed from parallel spins. With the full k-points, and relaxed only where that promised a gain, this state lies 0.4 meV per Ni below parallel spins. Relaxing this order promised next to no gain, so its structure is the one to which the parallel start relaxed. The list leaves out further states, from 0.0 up."]}}